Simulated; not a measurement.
{"formula": "Sr3Ir2Zn3", "space_group": "Cmcm", "property": "Bader charges", "method": {"name": "r²SCAN, with Bader's analysis of the density", "program": "our DFT code", "known_error": "In our tests on over 100 crystals, our DFT code's and VASP's mean charges of an element differed by 0.01 e in the median, and by about 0.3 e at most, in perchlorates, where our DFT code's match a calculation with all the electrons."}, "notes": ["Sites are numbered by element in the order of the structure's list, and are given only where an element's atoms differ by 0.05 e or more.", "A Bader charge is not an oxidation state: in a salt it's usually smaller, and in an alloy it also counts how the atoms share the space.", "Our own script averages the atoms' charges, and gives any maximum of the density on a bond between two like atoms of a non-metal or metalloid to those atoms.", "Electrons between the atoms, as in an electride, count as an atom's unless the density has a maximum there.", "The values leave out spin–orbit coupling."], "values": {"mean_charges_e": {"Sr": 1.31, "Ir": -1.63, "Zn": -0.22}, "charges_of_unlike_sites_e": {"Zn1": -0.57, "Zn2": -0.05}, "mean_basin_volumes_Å3": {"Sr": 20.8, "Ir": 31.5, "Zn": 22.7}}, "structure": {"cell": {"a": 4.354, "b": 11.152, "c": 15.942}, "sites": [["Sr", "4c", 0, 0.1405, 0.25], ["Sr", "8f", 0, 0.4351, 0.1043], ["Ir", "8f", 0, 0.2715, 0.6097], ["Zn", "4c", 0, 0.8299, 0.25], ["Zn", "8f", 0, 0.1735, 0.0377]], "relaxed_in": "r²SCAN", "starting_structure": "a calculated one from the Alexandria database"}, "ground_state": {"method": "r²SCAN", "program": "our DFT code", "energy_above_hull_meV_per_atom": 8, "magnetic_order": "none"}, "run_times": {"this_property": ["Our DFT code, r²SCAN single point with Bader charges (16 atoms, 288 k-points): 29 s on 16 vCPUs (AMD EPYC)."]}}